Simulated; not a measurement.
{"formula": "Zn(HSeO3)2·2H2O", "space_group": "P2_1/c", "property": "Seebeck coefficient against doping and temperature", "of": {"carriers": "electrons"}, "method": {"name": "Boltzmann equation at a constant relaxation time, on r²SCAN's bands with spin–orbit coupling and without rVV10", "program": "The DFT code and BoltzTraP2 26.3.1", "known_error": "In our only tests with gaps over 1 eV in r²SCAN, on three oxides and TiCoSb, whose gaps reach 2.2 eV, it fell short of all 14 measured coefficients, typically by a third."}, "notes": ["BoltzTraP2 interpolated the bands from 151 k-points that symmetry leaves distinct, and misses further points near the edges by about 2 meV.", "Each mass is that of one parabolic band with as many electrons and the same conductivity or Seebeck coefficient.", "The values without an axis are for grains of all orientations side by side. In so low a symmetry the axes are the conductivity's principal ones, which are found anew at each doping and temperature.", "While one sign of carrier conducts, the coefficient depends on how the relaxation time changes with energy, and not on its length. The second set of values has scattering in proportion to the density of states, which in doped crystals missed measurements by more, nearly always falling short, and sometimes had the wrong sign.", "The highest power factor is sought among the dopings of 10¹⁷ to 10²¹ per cm³ that give the coefficient the carriers' own sign, and leave the Fermi level within 0.5 eV of the gap.", "Doping only moves the Fermi level in the static crystal's bands, which is crude at 10²¹ per cm³. Phonon drag and polarons are left out, and whether the crystal can be so doped or so heated isn't calculated.", "The remaining notes are on the crystal's structure and ground state.", "The gap in r²SCAN+rVV10 is typically 20 to 30% too narrow, by our tests."], "values": {"net_doping_per_cm3": [1e+18, 1e+19, 1e+20, 1e+21], "seebeck_coefficient_microvolt_per_K": {"300 K": [-621, -424, -233, -90], "600 K": [-715, -517, -321, -137], "900 K": [-754, -556, -358, -162]}, "seebeck_coefficient_with_scattering_by_density_of_states_microvolt_per_K": {"300 K": [-559, -362, -174, -58], "600 K": [-660, -462, -268, -107], "900 K": [-713, -515, -318, -133]}, "seebeck_coefficient_by_axis_microvolt_per_K": {"best conducting": {"300 K": [-627, -430, -239, -97], "600 K": [-724, -525, -329, -144], "900 K": [-760, -561, -363, -166]}, "second": {"300 K": [-634, -436, -245, -97], "600 K": [-723, -525, -328, -140], "900 K": [-758, -560, -362, -164]}, "third": {"300 K": [-586, -388, -193, -12], "600 K": [-648, -450, -252, -59], "900 K": [-692, -494, -296, -109]}}, "conductivity_over_relaxation_time_1e18_per_ohm_m_s": {"300 K": [0.012, 0.12, 1.2, 11], "600 K": [0.011, 0.11, 1.1, 10], "900 K": [0.0096, 0.096, 0.96, 8.8]}, "conductivity_over_relaxation_time_by_axis_1e18_per_ohm_m_s": {"best conducting": {"300 K": [0.024, 0.24, 2.4, 23], "600 K": [0.023, 0.23, 2.3, 22], "900 K": [0.021, 0.21, 2.1, 19]}, "second": {"300 K": [0.0067, 0.067, 0.67, 6.7], "600 K": [0.0065, 0.065, 0.64, 6.2], "900 K": [0.0058, 0.058, 0.58, 5.4]}, "third": {"300 K": [0.0062, 0.062, 0.57, 2.6], "600 K": [0.0036, 0.036, 0.34, 1.9], "900 K": [0.0023, 0.023, 0.22, 1.5]}}, "fermi_level_above_the_conduction_band_bottom_eV": {"300 K": [-0.12, -0.06, 0.0, 0.12], "600 K": [-0.3, -0.18, -0.06, 0.1], "900 K": [-0.51, -0.33, -0.15, 0.06]}, "conductivity_mass_in_electron_masses": {"300 K": [2.3, 2.3, 2.3, 2.6], "600 K": [2.6, 2.6, 2.6, 2.8], "900 K": [2.9, 2.9, 2.9, 3.2]}, "seebeck_mass_in_electron_masses": {"300 K": [2.7, 2.7, 2.7, 3.2], "600 K": [2.8, 2.8, 2.8, 2.7], "900 K": [2.5, 2.5, 2.5, 2.3]}, "highest_power_factor_over_relaxation_time_1e10_W_per_m_K2_s": {"300 K": 8.9, "600 K": 19, "900 K": 24}, "doping_at_that_power_factor_per_cm3": {"300 K": 7e+20, "600 K": 7e+20, "900 K": 8e+20}, "seebeck_coefficient_at_that_power_factor_microvolt_per_K": {"300 K": -106, "600 K": -164, "900 K": -182}, "gap_of_these_bands_eV": 4.71}, "structure": {"cell": {"a": 7.065, "b": 6.8, "c": 8.376, "beta": 120.75}, "sites": [["Zn", "2a", 0, 0, 0], ["H", "4e", 0.1121, 0.2152, 0.3725], ["H", "4e", 0.2028, 0.1602, 0.5825], ["H", "4e", 0.495, 0.5279, 0.2634], ["Se", "4e", 0.3344, 0.7354, 0.3899], ["O", "4e", 0.0811, 0.679, 0.3454], ["O", "4e", 0.1963, 0.2332, 0.0016], ["O", "4e", 0.2891, 0.5682, 0.7534], ["O", "4e", 0.3455, 0.5441, 0.2455]], "relaxed_in": "r²SCAN+rVV10", "starting_structure": "a measured one from the Crystallography Open Database"}, "ground_state": {"method": "r²SCAN+rVV10", "program": "dft", "energy_above_hull_meV_per_atom": 0, "magnetic_order": "none"}, "notes_on_the_results": {"notes": ["The bands have a gap of 4.71 eV, against a gap of 4.72 eV without spin–orbit coupling.", "Within 0.3 eV of their bottom, the conduction bands have minima at the zone-boundary point k = (0.5, 0, 0) (one valley). Here k is in the reciprocal axes of the conventional cell. Valleys with a barrier of under 15 meV between them count as one.", "The remaining notes are on the crystal's structure and ground state.", "Its volume ends 5% smaller than in the measured structure from which it began. The calculation leaves out thermal and zero-point expansion."]}, "run_times": {"this_property": ["r²SCAN single point (34 atoms, 30 k-points): 12 s on 4 vCPUs (AMD EPYC).", "r²SCAN single point (34 atoms, 120 k-points): 13 s on 16 vCPUs (AMD EPYC).", "r²SCAN single point with band energies, 3 runs (34 atoms, 30 k-points): from 8 s (bands at 10 k-points) to 14 s (bands at 85 k-points) on 16 vCPUs (AMD EPYC), summing to 32 s.", "r²SCAN+SOC single point with band energies, 2 runs (34 atoms, 30 k-points): 56 s (bands at 39 k-points) and 57 s (bands at 152 k-points) on 16 vCPUs.", "BoltzTraP2, band interpolation and Boltzmann transport (34 atoms, 17 bands, 151 irreducible k-points): 4 s on 4 vCPUs (AMD EPYC).", "BoltzTraP2, band interpolation and search for valleys (34 atoms, 17 bands, 151 irreducible k-points): 2 s on 4 vCPUs (AMD EPYC).", "Together these used 43 vCPU-minutes."]}}